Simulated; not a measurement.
{"material": "amorphous SiO₂/largely crystalline HfO₂ with an oxide layer of 75% Sn and 25% Lu", "family": "dipole layers between amorphous silica and largely crystalline hafnia", "design": {"dopant": "Lu", "codopant": "Sn", "share": 75}, "added_cations_1e14_per_cm2": {"Lu": 1.81, "Sn": 5.44}, "method": "Learned potentials made this structure. NEP89 quenched the two films, and PET-MAD relaxed them, and then, with every mass set to 25 u, melted the middle of the stack at 5000 K, held it at 3200 K for 4.5 ps, cooled it to 1400 K in 9 ps and then to 100 K, and relaxed it. r²SCAN at 500 eV (PAW, Γ point, dipole correction) then relaxed it for up to 12 steps, towards 0.12 eV/Å. Atoms tagged 0 stayed where the potentials put them, and those tagged 2 moved as one body. The undoped stacks' and crystalline oxides' values were calculated beforehand in the DFT code, with the same PAW files. A threshold shift is the vacuum step of a blank, which is the same stack with a layer of HfO₂, less this stack's.", "check_against_measurements": "This method missed its check: for six elements, differences between mean shifts were 0.32 V off, where 0.25 was allowed and predicting no change gives 0.44. That supports a large change's direction, and not its size. The other quantities are unchecked. No measured shift was compared for Lu. No measured shift was compared for Sn.", "limits": "There is no silicon channel, gate metal or fixed charge, and the layer was put at the interface by hand. The potentials have no explicit long-range electrostatics. PET-MAD's energies favour large dipoles more than r²SCAN's do, so it probably exaggerates differences between layers. The slab's free faces can set its gap. The melt's height is fixed by an assumed volume for each oxide, which the added thickness mostly repeats.", "note": "This is one small glass. Its step scatters from glass to glass by 0.6 to 1.2 V, depending on the layer, so only the mean of many is a prediction. A state's shares are as the DFT code divides it among the atoms, and another division would give other shares.", "zero_of_the_shifts": "The blank only adds HfO₂ to HfO₂, which should shift nothing, yet its vacuum step lies 0.26 ± 0.05 V from that of the stack with no layer, for an unknown cause. So the zero of these shifts is unsure by about that much, and those from the blank were mostly more negative than the measured ones. This layer's mean shift is negative from the blank and positive from the stack with no layer, so the calculation doesn't show which way it moves a threshold.", "threshold_shift_of_all_cells_V": {"mean": -0.09, "standard_error": 0.071, "cells": 122, "mean_from_the_stack_with_no_layer": 0.162}, "r2SCAN": {"vacuum_step_hafnia_less_silica_eV": -1.819, "slab_gap_eV": 3.544, "highest_filled_state_shares": {"Si": 0.0, "O": 0.95, "Hf": 0.03, "Sn": 0.02, "Lu": 0.0}, "lowest_empty_state_shares": {"Si": 0.03, "O": 0.59, "Hf": 0.04, "Sn": 0.32, "Lu": 0.01}, "threshold_shift_V": 0.041, "largest_force_left_eV_per_angstrom": 0.107, "dopants": {"Lu": {"effective_coordination_number": 4.49, "oxygen_bond_angstrom": 2.185, "share_of_its_oxygens_on_Si": 0.64, "share_of_its_oxygens_on_Hf": 0.27}, "Sn": {"effective_coordination_number": 4.95, "oxygen_bond_angstrom": 2.016, "share_of_its_oxygens_on_Si": 0.31, "share_of_its_oxygens_on_Hf": 0.62}}, "Si_O_Si_bridges": 43, "oxygens_on_one_Si": 10, "O_O_bonds": 0}, "structure_from_the_learned_potentials": {"cell_angstrom": [10.5, 10.5, 29.0], "elements": "Si O O Si O O O O O O O O O O Si O O O O Si O Si O Si O O O Si O O Si O Si Si O O O O O Si O O Si Si Si Si Si O O O O O O Si Si O O O Si Si Si Si O O O O O O Si Si O O O O O Hf O O Hf Hf O O O Hf Hf O Hf O Hf O O Hf O O O O O O O O O O Hf Hf O Hf O Hf Hf Hf O O Hf O O O O O O O O Hf O O O O O O Hf O O Hf O Hf Hf O Hf O Hf Hf Hf O O O O Sn O O O Sn O O Lu Sn Sn O Lu O O O Sn O O O O Sn O", "tags": "01100000110010110111111101010010011001101110101111100110110000110000011012222112121222122211122222122121112111112111221112112121122211112221212211111111111111111111111", "positions_angstrom": [[5.218, 5.362, 7.84], [1.032, 6.314, 11.796], [7.228, 5.102, 11.524], [4.324, 3.213, 5.952], [1.137, 1.319, 5.767], [6.629, 0.207, 5.97], [0.399, 10.289, 7.922], [4.559, 6.758, 7.281], [4.99, 4.184, 11.522], [1.003, 1.932, 10.026], [2.836, 3.386, 5.31], [2.194, 7.564, 6.497], [0.6, 8.147, 9.956], [7.838, 1.337, 8.087], [1.673, 3.167, 9.225], [9.474, 6.058, 9.921], [4.456, 1.588, 6.08], [8.982, 9.482, 9.477], [5.363, 8.626, 14.839], [0.72, 1.364, 11.54], [5.512, 5.595, 9.403], [4.48, 9.776, 9.313], [3.696, 0.377, 10.217], [6.151, 4.54, 10.437], [0.028, 6.51, 5.349], [9.972, 0.375, 11.468], [10.154, 7.907, 7.502], [10.376, 6.999, 10.893], [5.563, 3.87, 5.075], [4.366, 4.037, 7.374], [3.485, 3.578, 11.588], [4.326, 9.26, 6.129], [7.028, 4.199, 5.777], [9.765, 4.815, 8.938], [9.295, 7.52, 11.957], [3.38, 8.829, 8.493], [7.637, 2.713, 5.986], [5.449, 8.917, 10.255], [0.804, 4.519, 9.28], [1.472, 2.885, 6.046], [1.78, 4.786, 18.12], [7.893, 9.592, 12.014], [8.884, 8.643, 13.032], [0.607, 7.782, 6.179], [1.732, 5.733, 13.123], [0.201, 0.11, 6.3], [8.626, 10.402, 10.772], [7.248, 7.991, 16.638], [9.157, 1.997, 17.974], [5.002, 6.684, 12.967], [10.114, 9.142, 13.875], [1.792, 2.91, 7.638], [9.182, 0.542, 5.989], [6.924, 8.77, 15.291], [7.783, 2.326, 9.342], [9.522, 5.233, 7.398], [6.456, 3.217, 9.569], [3.019, 3.561, 10.041], [10.381, 8.952, 8.734], [7.81, 1.194, 6.485], [5.103, 0.162, 6.522], [3.623, 8.076, 7.068], [8.955, 3.445, 9.278], [7.777, 1.251, 10.543], [5.194, 0.178, 8.129], [0.514, 9.245, 5.465], [6.644, 5.122, 7.072], [0.252, 3.848, 5.573], [9.777, 5.136, 5.811], [3.431, 0.542, 11.815], [2.78, 4.631, 12.58], [8.309, 4.967, 5.09], [0.215, 1.844, 19.995], [5.427, 8.442, 22.1], [5.428, 5.723, 21.916], [1.93, 6.978, 23.497], [1.929, 5.724, 21.916], [9.227, 1.973, 14.86], [0.341, 3.223, 18.398], [5.425, 1.722, 23.489], [7.188, 9.834, 20.267], [3.675, 0.429, 23.854], [7.011, 2.826, 16.602], [7.176, 9.56, 22.386], [0.177, 4.315, 22.403], [1.924, 3.197, 22.107], [5.33, 3.725, 15.963], [7.174, 2.87, 23.923], [8.924, 1.722, 23.491], [8.927, 3.201, 22.11], [3.474, 7.18, 16.726], [5.254, 5.674, 19.678], [5.664, 4.539, 18.062], [7.176, 8.124, 23.919], [1.92, 0.474, 21.902], [8.931, 5.728, 21.922], [8.924, 0.475, 21.902], [1.929, 8.444, 22.099], [1.891, 9.328, 18.606], [0.175, 2.869, 23.925], [5.425, 0.471, 21.901], [1.639, 1.285, 14.78], [3.677, 4.312, 22.396], [1.946, 0.561, 19.758], [7.434, 10.3, 15.392], [3.768, 8.581, 18.182], [3.678, 8.126, 23.918], [10.47, 8.607, 18.267], [7.408, 3.441, 18.365], [2.0, 5.741, 19.859], [7.217, 4.896, 20.163], [3.679, 4.565, 20.325], [5.428, 6.976, 23.498], [6.086, 5.67, 15.18], [3.753, 9.729, 20.265], [7.046, 1.893, 19.632], [7.174, 0.428, 23.858], [3.68, 5.681, 23.87], [3.628, 1.687, 19.67], [10.435, 9.793, 20.12], [5.384, 9.97, 18.168], [3.678, 9.561, 22.382], [3.518, 4.926, 15.53], [5.666, 7.477, 18.948], [7.178, 5.681, 23.876], [0.705, 7.308, 16.667], [8.928, 8.447, 22.108], [0.234, 4.488, 20.269], [8.941, 0.753, 19.792], [5.427, 3.196, 22.104], [0.185, 5.682, 23.879], [1.924, 1.722, 23.49], [9.13, 4.56, 18.292], [5.271, 0.676, 19.822], [9.169, 5.869, 19.818], [8.63, 10.048, 18.12], [0.179, 9.562, 22.384], [0.172, 0.428, 23.859], [8.93, 6.979, 23.504], [1.715, 5.509, 16.212], [7.177, 4.315, 22.401], [3.012, 9.69, 16.325], [3.675, 2.87, 23.919], [0.182, 8.125, 23.918], [1.589, 1.599, 17.954], [2.719, 1.118, 16.38], [7.631, 8.075, 13.93], [0.672, 3.656, 16.325], [0.025, 9.933, 16.582], [8.942, 0.7, 16.306], [5.725, 3.328, 14.051], [4.3, 10.06, 12.7], [1.248, 8.869, 15.193], [6.143, 5.024, 13.224], [7.083, 8.743, 18.475], [0.51, 2.661, 12.48], [5.728, 8.667, 12.312], [1.845, 0.314, 12.034], [0.436, 6.997, 19.559], [4.241, 2.231, 16.551], [4.401, 6.826, 14.989], [3.417, 6.985, 19.428], [3.608, 2.12, 12.203], [2.312, 6.935, 14.142], [0.802, 4.945, 14.23], [0.426, 2.838, 14.464], [8.664, 7.568, 18.927]]}, "structure_after_r2SCAN": {"cell_angstrom": [10.5, 10.5, 29.0], "elements": "Si O O Si O O O O O O O O O O Si O O O O Si O Si O Si O O O Si O O Si O Si Si O O O O O Si O O Si Si Si Si Si O O O O O O Si Si O O O Si Si Si Si O O O O O O Si Si O O O O O Hf O O Hf Hf O O O Hf Hf O Hf O Hf O O Hf O O O O O O O O O O Hf Hf O Hf O Hf Hf Hf O O Hf O O O O O O O O Hf O O O O O O Hf O O Hf O Hf Hf O Hf O Hf Hf Hf O O O O Sn O O O Sn O O Lu Sn Sn O Lu O O O Sn O O O O Sn O", "tags": "01100000110010110111111101010010011001101110101111100110110000110000011012222112121222122211122222122121112111112111221112112121122211112221212211111111111111111111111", "positions_angstrom": [[5.218, 5.362, 7.84], [1.004, 6.29, 11.759], [7.242, 5.078, 11.502], [4.324, 3.213, 5.952], [1.137, 1.319, 5.767], [6.629, 0.207, 5.97], [0.399, 10.289, 7.922], [4.559, 6.758, 7.281], [4.995, 4.174, 11.502], [1.004, 1.913, 9.994], [2.836, 3.386, 5.31], [2.194, 7.564, 6.497], [0.599, 8.15, 9.956], [7.838, 1.337, 8.087], [1.672, 3.16, 9.217], [9.459, 6.056, 9.897], [4.456, 1.588, 6.08], [8.959, 9.46, 9.449], [5.331, 8.56, 14.815], [0.715, 1.328, 11.493], [5.515, 5.59, 9.401], [4.476, 9.778, 9.299], [3.705, 0.38, 10.205], [6.157, 4.526, 10.42], [0.028, 6.51, 5.349], [9.99, 0.31, 11.41], [10.154, 7.907, 7.502], [10.36, 6.993, 10.863], [5.563, 3.87, 5.075], [4.366, 4.037, 7.374], [3.494, 3.564, 11.554], [4.326, 9.26, 6.129], [7.028, 4.199, 5.777], [9.766, 4.807, 8.931], [9.274, 7.507, 11.922], [3.38, 8.829, 8.493], [7.637, 2.713, 5.986], [5.446, 8.913, 10.236], [0.802, 4.513, 9.288], [1.472, 2.885, 6.046], [1.754, 4.712, 18.029], [7.874, 9.591, 11.985], [8.847, 8.624, 12.988], [0.607, 7.782, 6.179], [1.71, 5.696, 13.068], [0.201, 0.11, 6.3], [8.616, 10.389, 10.739], [7.274, 7.908, 16.557], [9.135, 1.923, 17.885], [4.975, 6.647, 12.92], [10.061, 9.121, 13.851], [1.792, 2.91, 7.638], [9.182, 0.542, 5.989], [6.896, 8.705, 15.235], [7.785, 2.326, 9.335], [9.522, 5.233, 7.398], [6.454, 3.209, 9.548], [3.031, 3.543, 10.011], [10.381, 8.952, 8.734], [7.81, 1.194, 6.485], [5.103, 0.162, 6.522], [3.623, 8.076, 7.068], [8.956, 3.443, 9.276], [7.796, 1.258, 10.543], [5.194, 0.178, 8.129], [0.514, 9.245, 5.465], [6.644, 5.122, 7.072], [0.252, 3.848, 5.573], [9.777, 5.136, 5.811], [3.433, 0.541, 11.798], [2.766, 4.612, 12.528], [8.309, 4.967, 5.09], [0.185, 1.763, 19.908], [5.396, 8.352, 21.999], [5.397, 5.633, 21.815], [1.899, 6.888, 23.397], [1.898, 5.634, 21.815], [9.223, 1.885, 14.788], [0.314, 3.15, 18.305], [5.394, 1.632, 23.388], [7.156, 9.737, 20.173], [3.644, 0.339, 23.753], [6.989, 2.728, 16.522], [7.145, 9.47, 22.285], [0.146, 4.225, 22.302], [1.893, 3.108, 22.006], [5.322, 3.647, 15.885], [7.142, 2.78, 23.822], [8.893, 1.632, 23.391], [8.895, 3.111, 22.01], [3.42, 7.1, 16.657], [5.222, 5.59, 19.578], [5.647, 4.469, 17.953], [7.145, 8.034, 23.819], [1.889, 0.384, 21.802], [8.9, 5.639, 21.821], [8.892, 0.386, 21.802], [1.898, 8.354, 21.998], [1.858, 9.236, 18.547], [0.143, 2.779, 23.824], [5.394, 0.382, 21.801], [1.642, 1.243, 14.696], [3.645, 4.222, 22.295], [1.921, 0.483, 19.663], [7.394, 10.237, 15.332], [3.735, 8.516, 18.103], [3.647, 8.036, 23.818], [10.433, 8.522, 18.186], [7.385, 3.362, 18.277], [1.977, 5.666, 19.762], [7.187, 4.802, 20.067], [3.651, 4.482, 20.223], [5.396, 6.886, 23.398], [6.067, 5.629, 15.14], [3.739, 9.642, 20.162], [7.025, 1.809, 19.545], [7.142, 0.338, 23.758], [3.649, 5.591, 23.77], [3.612, 1.594, 19.578], [10.401, 9.708, 20.032], [5.362, 9.889, 18.067], [3.646, 9.471, 22.281], [3.497, 4.854, 15.448], [5.637, 7.389, 18.836], [7.147, 5.591, 23.775], [0.677, 7.248, 16.586], [8.897, 8.357, 22.007], [0.206, 4.404, 20.17], [8.918, 0.674, 19.704], [5.396, 3.107, 22.003], [0.154, 5.592, 23.778], [1.892, 1.632, 23.39], [9.099, 4.491, 18.188], [5.257, 0.59, 19.724], [9.14, 5.784, 19.721], [8.596, 9.97, 18.035], [0.147, 9.473, 22.283], [0.141, 0.338, 23.758], [8.899, 6.889, 23.403], [1.697, 5.455, 16.134], [7.145, 4.225, 22.3], [2.994, 9.635, 16.266], [3.643, 2.78, 23.819], [0.15, 8.035, 23.817], [1.576, 1.533, 17.873], [2.702, 1.06, 16.298], [7.592, 8.024, 13.863], [0.646, 3.592, 16.242], [0.012, 9.88, 16.518], [8.912, 0.622, 16.228], [5.785, 3.291, 13.976], [4.297, 10.063, 12.693], [1.229, 8.818, 15.123], [6.142, 5.013, 13.185], [7.054, 8.657, 18.385], [0.47, 2.622, 12.429], [5.71, 8.659, 12.284], [1.848, 0.296, 12.0], [0.403, 6.904, 19.454], [4.224, 2.165, 16.458], [4.371, 6.762, 14.934], [3.395, 6.902, 19.343], [3.606, 2.116, 12.192], [2.291, 6.893, 14.082], [0.779, 4.9, 14.166], [0.406, 2.777, 14.398], [8.629, 7.492, 18.862]]}, "run_times": ["melt and quench of 2 cells with the learned potential PET-MAD, 64 runs (167 atoms): 2,305 to 6,877 s each on 4 vCPUs (AMD EPYC, Intel Xeon).", "r²SCAN relaxation, 128 runs (167 atoms): 154 to 1,148 s each on 16 vCPUs (AMD EPYC, Intel Xeon).", "HSE06 single point, 4 runs (167 atoms): 559 to 958 s each on 16 vCPUs (AMD EPYC, Intel Xeon)."]}